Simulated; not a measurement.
{"formula": "Mg3AsN", "space_group": "P4/mbm", "property": "Seebeck coefficient against doping and temperature", "of": {"carriers": "holes"}, "method": {"name": "Boltzmann equation at a constant relaxation time, on HSE06's bands with spin–orbit coupling, as our own script fitted them to its levels and r²SCAN's", "program": "The DFT code and BoltzTraP2 26.3.1", "known_error": "In our only tests with gaps over 1 eV in r²SCAN, on three oxides and TiCoSb, whose gaps reach 2.2 eV, it fell short of all 14 measured coefficients, typically by a third."}, "notes": ["BoltzTraP2 interpolated the bands from 176 k-points that symmetry leaves distinct, and misses further points near the edges by about 1 meV.", "Each mass is that of one parabolic band with as many holes and the same conductivity or Seebeck coefficient.", "The values without an axis are for grains of all orientations side by side.", "While one sign of carrier conducts, the coefficient depends on how the relaxation time changes with energy, and not on its length. The second set of values has scattering in proportion to the density of states, which in doped crystals missed measurements by more, nearly always falling short, and sometimes had the wrong sign.", "Doping only moves the Fermi level in the static crystal's bands, which is crude at 10²¹ per cm³. Phonon drag and polarons are left out, and whether the crystal can be so doped or so heated isn't calculated.", "The remaining notes are on the crystal's structure and ground state.", "The gap in r²SCAN is typically 20 to 30% too narrow, by our tests."], "structure": {"cell": {"a": 5.942, "c": 4.213}, "sites": [["Mg", "2a", 0, 0, 0], ["Mg", "4h", 0.2289, 0.7289, 0.5], ["As", "2d", 0, 0.5, 0], ["N", "2b", 0, 0, 0.5]], "relaxed_in": "r²SCAN", "starting_structure": "a calculated one from the Open Quantum Materials Database"}, "values": {"net_doping_per_cm3": [1e+18, 1e+19, 1e+20, 1e+21], "seebeck_coefficient_microvolt_per_K": {"300 K": [429, 245, 102, 40], "600 K": [553, 358, 183, 82], "900 K": [633, 436, 251, 127]}, "seebeck_coefficient_with_scattering_by_density_of_states_microvolt_per_K": {"300 K": [325, 151, 50, 9], "600 K": [454, 262, 103, 18], "900 K": [527, 331, 152, 33]}, "seebeck_coefficient_by_axis_microvolt_per_K": {"a": {"300 K": [421, 238, 100, 38], "600 K": [547, 352, 179, 80], "900 K": [627, 430, 246, 125]}, "c": {"300 K": [463, 271, 108, 44], "600 K": [571, 375, 195, 87], "900 K": [649, 452, 265, 133]}}, "conductivity_over_relaxation_time_1e18_per_ohm_m_s": {"300 K": [0.056, 0.53, 4.6, 32], "600 K": [0.046, 0.45, 4.2, 31], "900 K": [0.04, 0.4, 3.8, 30]}, "conductivity_over_relaxation_time_by_axis_1e18_per_ohm_m_s": {"a": {"300 K": [0.068, 0.64, 5.2, 34], "600 K": [0.053, 0.52, 4.7, 34], "900 K": [0.045, 0.44, 4.2, 32]}, "c": {"300 K": [0.032, 0.33, 3.3, 28], "600 K": [0.032, 0.32, 3.1, 27], "900 K": [0.03, 0.3, 2.9, 26]}}, "fermi_level_below_the_valence_band_top_eV": {"300 K": [-0.06, 0.01, 0.11, 0.35], "600 K": [-0.19, -0.07, 0.08, 0.33], "900 K": [-0.35, -0.17, 0.03, 0.3]}, "conductivity_mass_in_electron_masses": {"300 K": [0.5, 0.53, 0.61, 0.88], "600 K": [0.61, 0.62, 0.67, 0.9], "900 K": [0.71, 0.71, 0.75, 0.94]}, "seebeck_mass_in_electron_masses": {"300 K": [0.61, 0.65, 0.79, 1.3], "600 K": [0.79, 0.8, 0.89, 1.4], "900 K": [0.98, 0.99, 1.1, 1.6]}, "highest_power_factor_over_relaxation_time_1e10_W_per_m_K2_s": {"300 K": 5.1, "600 K": 21, "900 K": 49}, "doping_at_that_power_factor_per_cm3": {"300 K": 9e+20, "600 K": 1e+21, "900 K": 1e+21}, "seebeck_coefficient_at_that_power_factor_microvolt_per_K": {"300 K": 42, "600 K": 82, "900 K": 127}, "with_a_coefficient_of_at_least_100_microvolt_per_K": {"highest_power_factor_over_relaxation_time_1e10_W_per_m_K2_s": {"300 K": 4.8, "600 K": 18}, "doping_at_that_power_factor_per_cm3": {"300 K": 8e+19, "600 K": 5e+20}, "seebeck_coefficient_at_that_power_factor_microvolt_per_K": {"300 K": 116, "600 K": 100}}, "gap_of_these_bands_eV": 2.18}, "ground_state": {"method": "r²SCAN", "program": "dft", "energy_above_hull_meV_per_atom": 0, "magnetic_order": "none"}, "notes_on_the_results": {"notes": ["The bands are r²SCAN's, corrected by a fit to HSE06's own levels at 39 k-points. Near the edges the fit misses a point that is left out of it by about 2 meV, on average.", "The bands have a gap of 2.18 eV, against a gap of 1.96 eV in r²SCAN with spin–orbit coupling.", "Within 0.3 eV of their top, the valence bands have maxima at Γ (one valley), at Γ (one valley, 0.04 eV lower) and at Γ (one valley, 0.26 eV lower).", "The highest power factor is sought among the dopings of 10¹⁷ to 10²¹ per cm³ that give the coefficient the carriers' own sign, and leave the Fermi level within 0.5 eV of the gap. At 600 and 900 K it is still rising at one of those limits. At 300 and 600 K its coefficient is under 100 μV/K in size, so the carriers' own conduction of heat would leave a poor thermoelectric."]}, "run_times": {"this_property": ["r²SCAN+SOC single point with band energies, 4 runs (10 atoms, 72 k-points): from 6 s (bands at 36 k-points) to 11 s (bands at 73 k-points) on 16 vCPUs (AMD EPYC), summing to 33 s.", "r²SCAN+SOC single point with band energies, 2 runs (10 atoms, 72 k-points): 21 s (bands at 3 k-points) and 24 s (bands at 9 k-points) on 4 vCPUs (Intel Xeon).", "Gaussian-process model of a hybrid's correction to the bands, 3 runs: 1 s each on 4 vCPUs (Intel Xeon), summing to 3 s.", "HSE06+SOC single point with band energies, 2 runs (10 atoms, 36 k-points, light settings): 31 s (bands at 12 k-points) and 46 s (bands at 18 k-points) on 16 vCPUs (AMD EPYC).", "BoltzTraP2, band interpolation and Boltzmann transport (10 atoms, 10 bands, 176 irreducible k-points): 8 s on 4 vCPUs (AMD EPYC).", "BoltzTraP2, band interpolation and search for valleys (10 atoms, 10 bands, 176 irreducible k-points): 7 s on 4 vCPUs (AMD EPYC).", "Together these used 34 vCPU-minutes."]}}